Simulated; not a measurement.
{"formula": "BaEr2CuO5", "space_group": "Pnma", "property": "relaxed structure and ground state", "method": {"name": "r²SCAN+rVV10", "program": "our DFT code", "in_general": "The crystal is relaxed with density functional theory in our DFT code, a plane-wave PAW code, using r²SCAN+rVV10, with spin. That is r²SCAN, a meta-GGA functional, with the nonlocal rVV10 term for dispersion forces. DFT starts from a learned potential's guess (PET-MAD or PET-OMat) where that lies near the starting structure, and from the starting structure too where the guess goes far. A few collinear magnetic orders are tried wherever a moment survives, and the relaxation keeps the starting symmetry unless such an order lowers it. All this is at 0 K, for perfectly ordered crystals, without zero-point energy, spin–orbit coupling or a Hubbard U.", "caveats": ["Holding 4f in the core leaves false steps in formation energy. Beyond La's own error against measurement, our sesquioxides in plain r²SCAN are bound too weakly by 0.4 eV for each Pr, 0.25 for Nd and 0.1 for Sm, and too strongly by up to 0.1 for Tb to Er and 0.2 for Tm.", "The steps are smaller in alloys. The energy above competing phases mostly cancels these steps. A frozen 4f shell overstates the lanthanides' contraction. In our r²SCAN tests against measured cells, insulators' volumes were typically 2% too large with Pr or Nd and 1 to 2% too small with Dy to Tm, against 0.5% too large with Y, La or Lu.", "Our PAW files hold the 4f electrons of Er in the core, as those of a trivalent ion, so its 4f moments and levels are left out unless a method treats that shell by name."]}, "notes": ["Er is calculated as trivalent, with its 4f electrons held in the core, so their moment and levels are left out. Its PAW file is pslibrary's, regenerated by Quantum ESPRESSO 7.5's atomic code with an added f projector that was set by agreement with VASP.", "Holding 4f in the core leaves false steps in formation energy. Beyond La's own error against measurement, our sesquioxides in plain r²SCAN are bound too weakly by 0.4 eV for each Pr, 0.25 for Nd and 0.1 for Sm, and too strongly by up to 0.1 for Tb to Er and 0.2 for Tm. Gd's and Lu's, with 4f in the valence, are 0.15 and 0.2 too weak on that scale. The steps are smaller in alloys. The energy above competing phases mostly cancels these steps. A frozen 4f shell overstates the lanthanides' contraction. In our r²SCAN tests against measured cells, insulators' volumes were typically 2% too large with Pr or Nd and 1 to 2% too small with Dy to Tm, against 0.5% too large with Y, La or Lu."], "structure": {"cell": {"a": 12.018, "b": 5.598, "c": 7.035}, "sites": [["Ba", "4c", 0.0954, 0.25, 0.0703], ["Er", "4c", 0.2117, 0.25, 0.6166], ["Er", "4c", 0.4256, 0.25, 0.8982], ["Cu", "4c", 0.3393, 0.25, 0.2852], ["O", "4c", 0.3987, 0.25, 0.5834], ["O", "8d", 0.067, -0.0055, 0.6647], ["O", "8d", 0.2274, 0.0034, 0.3579]], "relaxed_in": "r²SCAN+rVV10", "starting_structure": "a measured one from the Crystallography Open Database", "before_relaxation": {"space_group": "Pnma", "cell": {"a": 12.12, "b": 5.613, "c": 7.093}, "sites": [["Ba", "4c", 0.096, 0.25, 0.0719], ["Er", "4c", 0.2113, 0.25, 0.6164], ["Er", "4c", 0.427, 0.25, 0.8973], ["Cu", "4c", 0.3408, 0.25, 0.284], ["O", "4c", 0.4084, 0.25, 0.5609], ["O", "8d", 0.0834, 0.0063, 0.6685], ["O", "8d", 0.2197, 0.0004, 0.3371]]}}, "values": {"volume_Å3_per_atom": 13.15, "density_g_per_cm3": 8.64, "band_gap_eV": 1.59, "least_direct_gap_eV": 1.59, "magnetic_order_without_4f_moments": "antiferromagnetic", "net_spin_moment_without_4f_moments_μB_per_formula_unit": 0.0, "largest_atomic_spin_moment_without_4f_moments_μB": 0.63}, "measured": ["Measured at an unlisted temperature: a = 12.120 Å, b = 5.613 Å and c = 7.093 Å (Kan et al., Journal of the European Ceramic Society 21, 2593, 2001; COD 1526526). The relaxed volume is 1.9% smaller. In the measured cell, the relaxed fractional coordinates put every atom within 0.22 Å of its measured place. One Ba atom's 5 nearest O in the measured crystal lie at a mean of 2.73 Å, and in the relaxed one the same atoms lie at a mean of 2.81 Å. Either the calculation or the measurement may be at fault, since published coordinates are often much less sure than the cell."], "notes_on_the_results": {"notes": ["Relaxed BaEr₂CuO₅: space group Pnma, 36 atoms in the primitive cell, 13.15 Å³ per atom, 8.64 g/cm³", "Neighbours: Ba has 11 O at 2.60 to 3.21 Å. Er1 has 7 O at 2.26 to 2.33 Å. Er2 has 7 O at 2.24 to 2.34 Å and 1 Cu at 2.91 Å. Cu has 5 O (2 at 1.96, 2 at 1.99 and 1 at 2.22 Å) and 2 Er at 2.79 and 2.91 Å [CuO₅ square pyramid]. O1 has 1 Cu at 2.22 Å, 2 Er at 2.24 and 2.26 Å and 3 Ba (1 at 2.60 and 2 at 2.80 Å). O2 and O3 have 1 Cu at 1.96 to 1.99 Å, 3 Er at 2.27 to 2.34 Å and 2 Ba at 2.92 to 3.21 Å. The shortest Ba–Cu distance is 3.24 Å, Er–Er 3.25 Å, Ba–Er 3.48 Å and Ba–Ba 3.75 Å.", "DFT ends in this structure both from the starting structure and from a learned potential's guess.", "Formation energy: −3.123 eV per atom, from bcc Ba (space group Im-3m), hcp Er (space group P6_3/mmc; taken without spin, though weak 5d moments would lower it by about 20 meV per atom), fcc Cu (space group Fm-3m) and O₂ molecules.", "Magnetism: antiferromagnetic, with no net moment. Spins are opposed in half of the Cu–Cu pairs at 4.98 Å and in all at 5.60 Å. The spins form alternating (011) layers, 4.4 Å apart. The moments within atomic spheres, whose radii are about 0.4 of each atom's shortest bond and so grow with it, are Cu ±0.63, O2 ±0.08, O3 ±0.09 μB. Er's 4f moment is left out, since its 4f electrons are held in the core.", "This is the lowest state found from 14 collinear starts. On the structure relaxed from parallel spins, rougher runs with fewer k-points give the states these energies in meV per Cu, by the share of Cu–Cu pairs that are opposed: this order (half at 4.98 Å, all at 5.60 Å, half at 5.65 Å, none at 6.03 Å and all at 7.03 Å), −10.8; half at 4.98 Å, all at 5.60 Å, half at 5.65 Å, none at 6.03 Å and none at 7.03 Å, −10.8; none at 4.98 Å, none at 5.60 Å, all at 5.65 Å, all at 6.03 Å and none at 7.03 Å, −8.7; half at 4.98 Å, all at 5.60 Å, half at 5.65 Å, half at 6.03 Å and all at 7.03 Å, −7.3; all at 4.98 Å, none at 5.60 Å, none at 5.65 Å, all at 6.03 Å and none at 7.03 Å, −6.9; parallel, 0. With the full k-points, and relaxed only where that promised a gain, this state lies 11.0 meV per Cu below parallel spins. Relaxing this order promised next to no gain, so its structure is the one to which the parallel start relaxed. The list leaves out further states, from −7.3 up.", "Band gap (r²SCAN+rVV10): 1.59 eV, direct. That is in the zone of the magnetic cell, which is twice as large as the crystal's primitive cell and folds its bands."]}, "run_times": {"this_calculation": ["The learned potential PET-OMat, first guess at the structure, which DFT may not use (36 atoms): 9 s on 4 vCPUs (Intel Xeon).", "Our DFT code, r²SCAN+rVV10 single point, 23 runs (spin-polarised): from 9 s (36 atoms, 24 k-points, light settings) to 92 s (72 atoms, 16 k-points, light settings) on 16 vCPUs, summing to 12 min.", "Our DFT code, r²SCAN+rVV10 single point (36 atoms, 24 k-points, light settings): 38 s on 4 vCPUs (Intel Xeon).", "Our DFT code, r²SCAN+rVV10 relaxation, 2 runs (36 atoms, spin-polarised): 33 s (24 k-points, 6 steps) and 38 s (48 k-points, 5 steps) on 16 vCPUs (Intel Xeon).", "Our DFT code, r²SCAN+rVV10 single point with band energies, 3 runs (72 atoms, 48 k-points, spin-polarised): from 1.7 min (bands at 33 k-points) to 6.3 min (bands at 38 k-points) on 16 vCPUs, summing to 11 min.", "Together these used 6.5 vCPU-hours."]}}